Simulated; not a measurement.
{"formula": "Ti2RhAl", "space_group": "F-43m", "property": "orbital make-up of the electronic states", "method": {"name": "r²SCAN, with Löwdin's projections of the states", "program": "our DFT code", "known_error": "In our tests on 61 crystals, our DFT code and VASP agreed within 0.05 eV on a centre and 1 point on a share nine times in ten, but another choice of orbitals often changes a share by 10 to 60% of itself, and typically moves a centre by 0.1 eV, or by 0.3 for an early metal's d and 0.7 for a metal's p."}, "notes": ["Our DFT code projects the states on free atoms' orbitals, made orthogonal by Löwdin's method, and our own script averages over energy, so counts and shares are approximate.", "A shell's centre is the mean energy of the middle 80% of its filled states, over all its element's atoms, and its marks are the means around their 10% and 90% points. Its count includes its share of the bonds, so a formally empty shell has one too.", "Energies are from the Fermi level, and states are counted down to −12 eV, or −17 for Ti 3d and Al 3p. A shell may have gaps between its marks, so its centre is a mean and needn't be a level. Weight in a distant band can pull a mark far out, and the centre too.", "Densities of states are of both spins, and are converged to about 5%, except beside narrow peaks and in dips. Those at the Fermi level are averaged over about 0.1 eV, so beside a steep edge they take in its tail.", "The rest of the states lies in shells that aren't named, such as most elements' outer s, or in no orbital, as between the atoms. Most metals' empty p shells aren't projected on, so their neighbours' counts and shares take in part of that weight.", "The remaining notes are on the crystal's structure and ground state.", "r²SCAN can give a metal moments that are too large, or that the real one lacks, and can choose the wrong order."], "structure": {"cell": {"a": 6.237}, "sites": [["Ti", "4a", 0, 0, 0], ["Ti", "4c", 0.25, 0.25, 0.25], ["Rh", "4b", 0.5, 0.5, 0.5], ["Al", "4d", 0.75, 0.75, 0.75]], "relaxed_in": "r²SCAN", "starting_structure": "a calculated one from the Open Quantum Materials Database"}, "values": {"filled_shells": {"Ti 3d": {"electrons_per_atom": 2.9, "centre_eV": -1.57, "lower_mark_eV": -4.1, "upper_mark_eV": -0.2}, "Rh 4d": {"electrons_per_atom": 8.3, "centre_eV": -2.99, "lower_mark_eV": -4.2, "upper_mark_eV": -1.6}, "Al 3p": {"electrons_per_atom": 2.6, "centre_eV": -2.7, "lower_mark_eV": -4.8, "upper_mark_eV": -0.7}}, "states_at_the_fermi_level_per_eV_per_atom": 0.75, "mean_states_per_eV_per_atom_in_ranges_from_the_fermi_level": {"−1.5 to 0 eV": 0.93, "−0.3 to 0 eV": 0.9, "0 to 0.3 eV": 0.63, "0 to 1.5 eV": 0.69}, "shares_at_the_fermi_level_percent": {"Ti 3d": 74, "Rh 4d": 15, "Al 3p": 4, "the rest": 7}, "states_at_the_fermi_level_per_eV_per_atom_of_its_element": {"Ti 3d": 1.11, "Rh 4d": 0.45, "Al 3p": 0.13}}, "ground_state": {"method": "r²SCAN", "program": "our DFT code", "energy_above_hull_meV_per_atom": 72, "magnetic_order": "ferromagnetic"}, "notes_on_the_results": {"notes": ["Within 1.5 eV of the Fermi level the density of states, per eV and atom and averaged over about 0.1 eV, is highest (1.80) at the upper end of that range. Within 1.5 eV of the Fermi level it is lowest (0.050) at +0.70 eV."]}, "run_times": {"this_property": ["Our DFT code, r²SCAN single point with density of states (4 atoms, 10×10×10 k-mesh, 18×18×18 k-mesh for the density of states, spin-polarised): 58 s on 4 vCPUs (Intel Xeon)."]}}